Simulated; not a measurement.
{"material": "A free film of tetragonal (P4₂/nmc) HfO2 with (001) faces, 8 layers of cations thick, at its crystal's own lattice, with 2 × (H2O taken up) on each face of the cell", "series": ["A free film of tetragonal (P4₂/nmc) HfO2 with (001) faces, 8 layers of cations thick, at its crystal's own lattice, with both faces ended alike. What changes is the ending.", "A free film of tetragonal (P4₂/nmc) HfO2 with (001) faces, at its crystal's own lattice, with 2 × (H2O taken up) on each face of the cell. What changes is the thickness.", "A free film of HfO2 with faces that come from the fluorite cube's {100}, 8 layers of cations thick, at its crystal's own lattice, with 2 × (H2O taken up) on each face of the cell. What changes is the phase and its face.", "A free film of a compound in the phase tetragonal (P4₂/nmc) with (001) faces, 8 layers of cations thick, at its crystal's own lattice, with 2 × (H2O taken up) on each face of the cell. What changes is the compound."], "method": "Plane-wave PAW DFT in VASP 6.6.1, with static nuclei and a 600 eV cutoff, on a neutral periodic film of Hf16O36H8 with 14 Å of vacuum and a dipole correction. It was cut from the crystal's r²SCAN+rVV10 structure (indexed on a cell of 3.565, 3.565 and 5.157 Å at 90.0°, 90.0° and 90.0°), with a face of 5.042 × 5.042 Å at 90.0°. Energies are on a 2×2 k-mesh that is shifted off Γ. Levels are on a 2×2 one with Γ, which can miss a band's edge, and so are HSE06's energies, as differences from r²SCAN+rVV10's. One-shot HSE06 is HSE06's energy and levels on r²SCAN+rVV10's orbitals, without self-consistency. There is no vibrational energy, substrate or electrode. The learned potential PET-MAD, with an electrostatic term of ours, relaxed 584 arrangements of a face on 1 cut of the crystal, with the inside held, and then 85 whole films. It also relaxed 25 starts made from the forms that like films take at another thickness or strain, in a smaller cell or in a like compound. With steps from PET-MAD, r²SCAN+rVV10 relaxed 9 structures, and this is the lowest that keeps the phase. The others ended -0.17, -0.60, -0.64, -1.13, -1.33, -1.87, -2.08 and -2.34 eV from it. One that only DFT keeps may have little or no barrier against leaving its phase. No larger cell was searched, and no other phase unless this film or a like one fell into it. Every atom was free, with no symmetry. The other functionals' values are single points on that structure and on its crystal's. By our own marks, a film keeps its phase if at most a twentieth of its middle layers' bonds break, as few are new, and as vectors they lie within 0.3 Å of the crystal's on average, and keep 40% of the differences between their lengths. A bond that moves by over 1.2 Å counts as broken.", "known_errors": ["r²SCAN+rVV10's adsorption energies of water, with no vibrations, against 10 heats measured on oxides' powders: 39% off on average (our mark is 25%), and 10 are too large in size; the changes between them are 59% off (mark 50%), and 26 of 33 go the right way. This missed our marks.", "r²SCAN+rVV10's adsorption energies of water and ammonia, with no vibrations, against 6 from thermal desorption off single faces of TiO2 and MgO: 24% off on average (our mark is 25%), and 5 are too large in size; the changes between them are 40% off (mark 50%), and 6 of 6 go the right way. This met our marks.", "r²SCAN+rVV10's surface energies with water, against 7 measured on powders: 62% off on average (our mark is 25%), and 0 are too large in size; the changes between them are 92% off (mark 50%), and 13 of 17 go the right way. This missed our marks.", "The crystals' ionisation energies in HSE06, one-shot or self-consistent, against 9 from photoemission on oxides and GaN: 7% off on average (our mark is 10%), and 3 are too large in size; the changes between them are 71% off (mark 50%), and 24 of 27 go the right way. This missed our marks.", "A search with twice the effort, from another seed, found a lower form, by over 0.02 J/m², in 3 of 34 films with an ending or moved ions that keep their phase. The largest gain was 0.09 J/m², or 8% of their mean surface energy.", "The records give the forms so found, but a film with no such start may have missed as much.", "With hydrogen on the faces, the levels depend on which of several nearly tied arrangements is lowest. In 33 of our first 94 watered films with several forms, those within 0.1 eV of each other differed by over 0.5 eV in the vacuum's step, and by up to 1.9 eV, or 30% of an ionisation energy.", "In PBEsol, Quantum ESPRESSO's energies for each area differ from VASP's by 1.1% on average, in 82 of our bare films.", "On average over the 348 of our bare HfO2 films that had both, one-shot HSE06 differs from self-consistent HSE06 by 0.3% in the energy for each area, +0.05 eV (+0.6%) in the ionisation energy and +0.13 eV (+2.5%) in the gap.", "Another code, our DFT code, with its own PAW files, puts the polar, antipolar and tetragonal crystals' r²SCAN+rVV10 energies over the monoclinic's within 2.1 meV per cation of VASP's, and within 3.5%."], "doubts": ["Some of these results are doubtful; see the notes after them."], "thickness_at_the_crystal's_density_nm": 2.06, "r²SCAN+rVV10_phase": "Of the 80 bonds that its middle has as cut, it has broken 0, and it has made 0 new. As vectors they lie 0.07 Å from the crystal's, and have 82% of the differences between their lengths. The coordination there is 7.1. So it keeps its phase. It is only metastable, as another film that was found lies 2.34 eV a cell (146 meV per cation) lower in r²SCAN+rVV10, at the same lattice. Of the 80 bonds that that one's middle has as cut, it has broken 10, and it has made 0 new. As vectors they lie 0.62 Å from the crystal's, and have 162% of the differences between their lengths. The coordination there is 6.7. So it has left its phase, as it was cut. Of the compound's crystals that we calculated, each turned and strained to fit, the nearest to its middle is monoclinic (P2₁/c), with the atoms a root-mean-square 0.11 Å off, and the next is non-polar orthorhombic (Pbcn), at 0.37 Å.", "energies": {"about": "The film's energy over that of its crystal and the gases, for the area of its two faces, so it's their mean. The cell takes up 4 H2O, as free molecules at 0 K.", "surface_energy_J_per_m2": {"r²SCAN+rVV10": 0.195, "r²SCAN": 0.168, "PBEsol": 0.083, "LDA": -0.294, "one-shot HSE06": 0.29, "HSE06": 0.282}, "the_compound's_usual_phase": "monoclinic (P2₁/c)", "the_film's_energy_over_that_phase's_crystal_and_the_gases_meV_per_cation": {"r²SCAN+rVV10": 166.4, "r²SCAN": 180.8, "PBEsol": 151.2, "LDA": 56.2, "one-shot HSE06": 213.0, "HSE06": 210.7}, "its_own_crystal's_part_of_that_meV_per_cation": {"r²SCAN+rVV10": 127.8, "r²SCAN": 147.5, "PBEsol": 134.8, "LDA": 114.6, "one-shot HSE06": 155.5, "HSE06": 154.7}, "coverage": "7.87 × (H2O taken up) per nm²", "energy_of_the_change_from_the_bare_film_eV": {"for": "each (H2O taken up)", "r²SCAN+rVV10": -1.255, "r²SCAN": -1.046, "PBEsol": -1.082, "LDA": -1.626, "one-shot HSE06": -0.83, "HSE06": -0.833, "methods_agree_on_the_sign": "yes"}}, "r²SCAN+rVV10_stress": {"about": "The film's stress beyond its crystal's, as the mean of its two faces. It's positive where a face would shrink, and x is along the cell's first axis.", "surface_stress_N_per_m": {"xx": -2.19, "yy": -2.2, "xy": 1.29}}, "levels_eV": {"the_top's_vacuum_over_the_bottom's": {"r²SCAN+rVV10": 0.0, "r²SCAN": 0.0, "PBEsol": 0.0, "LDA": 0.0, "HSE06": 0.0}, "about_the_edges": "Against the vacuum beside each face. The film's own edges are its last filled and first empty levels, wherever in the film they lie. The crystal's edges are those of the bulk, placed by the mean potential at the middle layers' cations, so they leave out surface states and confinement.", "the_film's_own_edges": {"r²SCAN+rVV10": {"top": {"ionisation_energy": 6.47, "electron_affinity": 1.69}, "bottom": {"ionisation_energy": 6.47, "electron_affinity": 1.69}, "gap": 4.78}, "one-shot HSE06": {"top": {"ionisation_energy": 7.29, "electron_affinity": 1.21}, "bottom": {"ionisation_energy": 7.29, "electron_affinity": 1.21}, "gap": 6.08}, "HSE06": {"top": {"ionisation_energy": 7.25, "electron_affinity": 1.28}, "bottom": {"ionisation_energy": 7.25, "electron_affinity": 1.28}, "gap": 5.97}}, "the_crystal's_edges": {"r²SCAN+rVV10": {"top": {"ionisation_energy": 6.76, "electron_affinity": 1.59}, "bottom": {"ionisation_energy": 6.76, "electron_affinity": 1.59}, "gap": 5.17}, "one-shot HSE06": {"top": {"ionisation_energy": 7.47, "electron_affinity": 1.12}, "bottom": {"ionisation_energy": 7.47, "electron_affinity": 1.12}, "gap": 6.35}, "HSE06": {"top": {"ionisation_energy": 7.46, "electron_affinity": 1.21}, "bottom": {"ionisation_energy": 7.46, "electron_affinity": 1.21}, "gap": 6.25}}, "change_in_the_crystal's_ionisation_energy_from_the_bare_film_as_the_faces'_mean": {"r²SCAN+rVV10": -1.59, "one-shot HSE06": -1.59, "HSE06": -1.63, "methods_agree_on_the_sign": "yes"}}, "r²SCAN+rVV10_structure": {"about": "Coordinations are Hoppe's effective ones, with their weighted bond lengths. An anion's charge is Bader's, with its hydrogens'. A face's anions are those down to 1.2 Å under its outer layer of cations.", "space_group_within_0.05_A": "P2/c", "its_cut_leaves_two_like_faces": true, "the_crystal": {"coordination": 6.8, "bond_A": 2.143, "bader_charge_e": 2.67, "anions": ["8 O on 4 cations at 2.21 Å, -1.33 e"]}, "layers_of_cations_from_the_top": {"coordination": [7.6, 6.9, 7.2, 7.1, 7.1, 7.2, 6.9, 7.6], "bond_A": [2.177, 2.144, 2.159, 2.154, 2.154, 2.159, 2.144, 2.177], "bader_charge_e": [2.69, 2.67, 2.68, 2.68, 2.68, 2.68, 2.67, 2.69]}, "spacings_between_them_A": [2.549, 2.553, 2.564, 2.567, 2.563, 2.553, 2.548], "their_changes_from_the_crystal's_percent": [-1.2, -1.0, -0.6, -0.5, -0.6, -1.0, -1.2], "each_face's_anions_and_any_foreign_ones_inside": {"top": ["2 O on 4 cations at 2.20 Å, -1.33 e", "4 OH on 2 cations at 2.20 Å, -0.68 e"], "bottom": ["2 O on 4 cations at 2.20 Å, -1.33 e", "4 OH on 2 cations at 2.20 Å, -0.68 e"]}, "cell_A": [[5.042, 0.0, 0.0], [0.0, 5.042, 0.0], [0.0, 0.0, 35.6]], "fractional_positions": {"H": "0.1818 0.3106 0.8039; 0.8095 0.6829 0.8039; 0.3122 0.8134 0.7989; 0.6786 0.1799 0.7989; 0.3155 0.3147 0.2009; 0.6830 0.6818 0.2009; 0.8129 0.1846 0.1961; 0.1854 0.8117 0.1961", "O": "0.2966 0.1956 0.7896; 0.6945 0.7978 0.7896; 0.7893 0.2905 0.7828; 0.2018 0.7029 0.7827; 0.2213 0.2715 0.7205; 0.7704 0.7224 0.7205; 0.7304 0.2315 0.7113; 0.2614 0.7625 0.7113; 0.2552 0.2383 0.6492; 0.7377 0.7561 0.6492; 0.2322 0.7329 0.6383; 0.7608 0.2615 0.6383; 0.7503 0.7438 0.5780; 0.2436 0.2515 0.5780; 0.2495 0.7505 0.5659; 0.7447 0.2449 0.5659; 0.2457 0.2447 0.5062; 0.7495 0.7501 0.5062; 0.2476 0.7451 0.4937; 0.7478 0.2496 0.4937; 0.2514 0.2514 0.4339; 0.7450 0.7443 0.4339; 0.2436 0.7530 0.4219; 0.7530 0.2429 0.4219; 0.2341 0.2331 0.3616; 0.7634 0.7628 0.3616; 0.2579 0.7386 0.3507; 0.7397 0.2574 0.3507; 0.2646 0.2639 0.2885; 0.7334 0.7320 0.2885; 0.2243 0.7730 0.2794; 0.7738 0.2230 0.2794; 0.7933 0.7924 0.2171; 0.2050 0.2040 0.2171; 0.3005 0.6967 0.2103; 0.6978 0.2997 0.2103", "Hf": "0.9957 0.9970 0.7513; 0.4958 0.4969 0.7513; 0.9961 0.4970 0.6802; 0.4961 0.9968 0.6793; 0.4969 0.4976 0.6080; 0.9970 0.9976 0.6080; 0.9976 0.4973 0.5363; 0.4976 0.9973 0.5357; 0.4982 0.4979 0.4642; 0.9983 0.9979 0.4636; 0.9985 0.4977 0.3919; 0.4985 0.9977 0.3919; 0.4988 0.4981 0.3206; 0.9989 0.9980 0.3197; 0.9990 0.4980 0.2486; 0.4990 0.9980 0.2486"}}, "notes_on_the_results": {"doubts": ["Any faces with which it leaves its phase are passed over, so its faces needn't be those that it has at other thicknesses.", "No barrier towards the lower film was calculated, so this one may only rest on a shoulder on the way there."]}, "run_times": ["a crystal's r²SCAN+rVV10 relaxation in VASP, with steps from PET-MAD, 6 runs (12 atoms): 264 to 519 s each on 8 vCPUs (AMD EPYC).", "a search of the faces with the learned potential PET-MAD, 5 runs (48 to 60 atoms): 264 to 605 s each on 16 vCPUs (AMD EPYC, Intel Xeon).", "a film's r²SCAN+rVV10 relaxation in VASP, with steps from PET-MAD, 16 runs (48 to 60 atoms): 746 to 2,251 s each on 16 vCPUs (AMD EPYC, Intel Xeon).", "relaxations with the learned potential PET-MAD, 6 runs (48 to 60 atoms): 41 to 190 s each on 8 vCPUs (AMD EPYC, Intel Xeon).", "a film's single points in VASP, in r²SCAN+rVV10, r²SCAN, PBEsol and the LDA, with Bader's charges by critic2, 2 runs (48 to 60 atoms): 862 to 1,007 s each on 16 vCPUs (AMD EPYC).", "a film's one-shot HSE06 single point in VASP, after one in r²SCAN+rVV10, 2 runs (48 to 60 atoms): 484 to 838 s each on 16 vCPUs (AMD EPYC).", "a film's HSE06 single point in VASP, after one in r²SCAN+rVV10, 2 runs (48 to 60 atoms): 4,294 to 4,810 s each on 32 vCPUs (AMD EPYC).", "a crystal's single points in VASP, in r²SCAN+rVV10, r²SCAN, PBEsol and the LDA, with Bader's charges by critic2, 2 runs (12 atoms): 239 to 288 s each on 8 vCPUs (AMD EPYC).", "a crystal's one-shot HSE06 single point in VASP, after one in r²SCAN+rVV10, 3 runs (12 atoms): 135 to 173 s each on 8 vCPUs (AMD EPYC).", "a crystal's HSE06 single point in VASP, after one in r²SCAN+rVV10 (12 atoms): 555 s on 16 vCPUs (AMD EPYC).", "a crystal's HSE06 single point in VASP, after one in r²SCAN+rVV10, 2 runs (12 atoms): 583 to 947 s each on 32 vCPUs (AMD EPYC).", "a crystal's r²SCAN+rVV10 relaxation in VASP, with steps from PET-MAD, 3 runs (12 to 24 atoms): 415 to 482 s each on 16 vCPUs (AMD EPYC).", "a crystal's single points in VASP, in r²SCAN+rVV10, r²SCAN, PBEsol and the LDA, with Bader's charges by critic2 (12 atoms): 176 s on 16 vCPUs (AMD EPYC).", "a molecule's r²SCAN+rVV10 relaxation in VASP, and its single points in the other functionals (3 atoms): 457 s on 16 vCPUs (AMD EPYC)."]}